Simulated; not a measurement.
{"formula": "InAlAs2", "space_group": "P-4m2", "property": "phonon spectrum", "method": {"name": "harmonic phonons by finite displacements in r²SCAN+rVV10", "program": "The DFT code for the forces and phonopy 4.13 for the interpolation, with our own scripts for the force constants and sums", "known_error": "In our tests of r²SCAN on insulators without moments, the highest optical frequency at Γ, without any longitudinal shift, was typically 1.3% from the measured one (91 crystals) and the entropy at 298 K 1.2% (62), with nine in ten within about 6 and 4%, but one soft polar mode was 30% too low."}, "notes": ["The force constants are from frozen waves at 10 distinct wavevectors, on a superlattice that is at least 16 Å across.", "The LO–TO splitting is from Born charges and ε∞ found by perturbation theory with r²SCAN.", "The optical frequencies at Γ are without the shift of the longitudinal modes.", "The sums over the modes are given whether or not the crystal survives to each temperature, and leave out anharmonicity and thermal expansion.", "An instability between the calculated wavevectors could be missed, as could a weak one to a uniform strain.", "The Debye temperature is that of a Debye spectrum with the same mean frequency, and can lie far from the usual one, which rests on the sound waves.", "The dispersion's lines are in the reciprocal axes of the conventional cell, and run from Γ up to the wave that doubles the primitive cell. A point with * is interpolated, which is least sure for the lowest branches, and can make a real mode imaginary. At ζ = 0 the longitudinal modes have their shift for that direction.", "The remaining notes are on the crystal's structure and ground state.", "The gap in r²SCAN+rVV10 is typically 20 to 30% too narrow, by our tests."], "caution": "The crystal's structure or ground state is in some doubt; see the notes after the results.", "values": {"has_imaginary_modes": false, "highest_frequency_cm-1": 372, "optical_frequencies_at_gamma_cm-1": [75, 75, 208, 208, 219, 219, 340, 340, 354], "highest_longitudinal_frequency_at_gamma_cm-1": 371, "frequencies_at_zone_boundary_cm-1": {"R": [46, 50, 62, 70, 184, 197, 219, 219, 223, 332, 343, 350], "Z": [53, 53, 79, 79, 107, 146, 217, 217, 242, 333, 333, 372], "M": [54, 70, 70, 107, 209, 210, 211, 211, 229, 306, 348, 348], "X": [56, 82, 84, 98, 160, 166, 214, 216, 240, 329, 336, 337], "A": [71, 97, 97, 128, 188, 195, 201, 201, 243, 310, 331, 331]}, "dispersion_cm-1": {"(ζ, 0, 0)": {"ζ = 0": [0, 0, 0, 75, 76, 208, 208, 219, 227, 340, 354, 362], "ζ = 1/8*": [21, 31, 49, 76, 90, 201, 206, 219, 232, 339, 348, 360], "ζ = 1/4*": [38, 59, 80, 80, 120, 190, 204, 218, 237, 337, 339, 353], "ζ = 3/8*": [51, 78, 81, 94, 145, 178, 209, 217, 239, 331, 338, 341], "ζ = 1/2": [56, 82, 84, 98, 160, 166, 214, 216, 240, 329, 336, 337]}, "(ζ, ζ, 0)": {"ζ = 0": [0, 0, 0, 75, 76, 208, 208, 219, 227, 340, 354, 362], "ζ = 1/8*": [37, 38, 61, 91, 93, 198, 202, 222, 233, 336, 341, 362], "ζ = 1/4": [59, 63, 84, 118, 137, 191, 196, 225, 235, 316, 332, 358], "ζ = 3/8*": [61, 70, 79, 114, 181, 200, 206, 227, 227, 306, 339, 352], "ζ = 1/2": [54, 70, 70, 107, 209, 210, 211, 211, 229, 306, 348, 348]}, "(0, 0, ζ)": {"ζ = 0": [0, 0, 0, 75, 75, 208, 219, 219, 221, 340, 340, 371], "ζ = 1/8*": [18, 18, 33, 76, 76, 197, 219, 219, 228, 339, 339, 371], "ζ = 1/4*": [34, 34, 64, 78, 78, 178, 218, 218, 236, 337, 337, 372], "ζ = 3/8*": [48, 48, 79, 79, 92, 158, 217, 217, 241, 334, 334, 372], "ζ = 1/2": [53, 53, 79, 79, 107, 146, 217, 217, 242, 333, 333, 372]}}, "density_of_states": {"bin_width_cm-1": 20, "percent_of_modes": [0, 1, 7, 13, 8, 4, 2, 2, 6, 6, 13, 12, 0, 0, 0, 3, 12, 9, 1]}, "mean_frequency_cm-1": 192, "mean_frequency_by_element_cm-1": {"In": 126, "Al": 292, "As": 175}, "debye_temperature_of_the_mean_frequency_K": 369, "widest_gap_cm-1": 62, "branch_groups": [{"branches": 9, "range_cm-1": [0, 243], "kinetic_energy_percent": {"As": 60, "In": 33}}, {"branches": 3, "range_cm-1": [305, 372], "kinetic_energy_percent": {"Al": 80, "As": 20}}], "zero_point_energy_meV_per_atom": 35.8, "vibrational_free_energy_meV_per_atom": {"50 K": 35, "100 K": 31, "200 K": 13, "298 K": -16, "600 K": -146, "1000 K": -378}, "vibrational_entropy_J_per_K_mol_atoms": {"50 K": 4.1, "100 K": 11.3, "200 K": 23.6, "298 K": 32.4, "600 K": 49.0, "1000 K": 61.6}, "isochoric_heat_capacity_J_per_K_mol_atoms": {"50 K": 7.0, "100 K": 14.2, "200 K": 20.8, "298 K": 22.9, "600 K": 24.4, "1000 K": 24.7}, "isochoric_specific_heat_at_298_K_J_per_g_K": 0.313, "mean_on_site_force_constant_N_per_m": {"In": 143, "Al": 149, "As": 165}, "rms_displacement_along_one_axis_at_298_K_Å": {"In": 0.103, "Al": 0.098, "As": 0.094}, "rms_displacement_along_one_axis_at_0_K_Å": {"In": 0.041, "Al": 0.053, "As": 0.042}, "rms_displacement_by_axis_at_298_K_Å": {"In": {"c": 0.103, "perpendicular to c": 0.103}, "Al": {"c": 0.097, "perpendicular to c": 0.098}, "As": {"c": 0.094, "perpendicular to c": 0.094}}}, "structure": {"cell": {"a": 4.144, "c": 5.875}, "sites": [["In", "1a", 0, 0, 0], ["Al", "1c", 0.5, 0.5, 0.5], ["As", "2g", 0, 0.5, 0.2714]], "relaxed_in": "r²SCAN+rVV10", "starting_structure": "a calculated one, made by putting other elements into a structure from the Materials Project or the Crystallography Open Database and relaxing it with the learned potential PET-OMat"}, "ground_state": {"method": "r²SCAN+rVV10", "program": "dft", "energy_above_hull_meV_per_atom": 12, "magnetic_order": "none"}, "notes_on_the_results": {"notes": ["The zone's boundary is listed only where a wave doubles the cell. The softest mode there has 66% of its kinetic energy on In and 34% on As, and moves the atoms mostly perpendicular to c. In moves furthest.", "The remaining notes are on the crystal's structure and ground state.", "Another structure of this formula, one from Alexandria in space group I-42d, lies 12 meV per atom below the crystal."]}, "run_times": {"this_property": ["r²SCAN+rVV10 single point, 23 runs: from 8 s (4 atoms, 256 k-points) to 31 s (8 atoms, 128 k-points) on 4 vCPUs, summing to 8.0 min.", "r²SCAN+rVV10 single point, 21 runs (16 atoms, 64 k-points): 11 to 21 s each on 16 vCPUs (AMD EPYC), summing to 5.6 min.", "r²SCAN DFPT permittivity and Born charges with their ground state (4 atoms, 216 k-points, 1,000-point k-mesh for the density and further k-points of its own for the field's response): 91 s on 4 vCPUs (AMD EPYC).", "phonopy, phonon spectrum and thermal properties from given force constants (4 atoms): 1 s on 4 vCPUs (Intel Xeon).", "phonopy, phonon density of states from given force constants (4 atoms): 1 s on 4 vCPUs (AMD EPYC).", "phonopy, phonon dispersion from given force constants (4 atoms): 1 s on 4 vCPUs (AMD EPYC).", "Together these used 2.1 vCPU-hours."]}}